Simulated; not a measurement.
{"material": "amorphous Al₅₃B₄₀Si₇ oxide", "family": "silicate glasses and oxynitrides", "design": {"base": "Al", "second": "B", "second_percent": 40, "third": "Si", "third_percent": 7, "fourth": null, "fourth_percent": 0, "nitrogen": 0}, "nominal_atomic_percent": {"Al": 20.91, "B": 15.78, "O": 60.55, "Si": 2.76}, "method": "One cell of this glass, which learned potentials quenched from the melt and DFT then relaxed. One cell's values scatter about the glass's. Springs kept the hot anions from pairing. So fast a quench leaves more disorder than a real glass has, and the composition may really crystallise or unmix. VASP then calculated the cells in r²SCAN+rVV10 at one k-point, without spin. A learned potential proposes how the ions follow a strain or a field, and directions in which it slides are pinned. That can leave one cell's modulus a fifth too high. The moduli are Voigt's averages, an upper bound. Neighbours are counted within 1.32 times the cation's usual distance to its three nearest anions, and their means are over the cations. The mean bond length averages each kind of bond's median. The formation energy is from the elements' crystals and molecules, with no correction. The electrons' responses are plain r²SCAN's. The spectrum is of independent electrons on a finer mesh, with the empty bands raised by HSE06's shift. Tauc's line is fitted where α is 30,000 to 200,000 per cm, and no gap is given where it ends well below the cells' lowest transitions. The index is at 633 nm, from ε∞ in a finite field, with that spectrum's dispersion.", "check_against_measurements": {"summary": "Against measurements on dense films and bulk glasses of oxides and oxynitrides, this method's mean error, and its root-mean-square error in a change, were: density 1% low and 5% (45 cases); Young's modulus 18% low and 21% (29 cases); index 1% high and 3% (34 cases); dielectric constant κ 3% low and 37% (76 cases); Tauc gap 13% low and 23% (31 cases, and 1 with no value). Over amorphous materials of all sorts, they were 1% high and 2% for 50 bond lengths, and 1% high and 13% for 53 coordination numbers. No formation energy or thermal conductivity was compared.", "properties": {"density": {"bar": "met", "least_change_taken_as_resolved": "12%"}, "Young's modulus": {"bar": "missed, with an error in a change of 21% (23% among films), against a bar of 11% and 64% for predicting no change", "least_change_taken_as_resolved": "26%"}, "refractive index": {"bar": "missed, with an error in a change of 4.1% among films, against a bar of 3.5% and 19% for predicting no change", "least_change_taken_as_resolved": "7%"}, "dielectric constant κ": {"bar": "missed, with an error in a change of 37% (45% among films), against a bar of 15% and 90% for predicting no change", "least_change_taken_as_resolved": "57%"}, "Tauc gap": {"bar": "missed, with an error in a change of 23%, against a bar of 9% and 39% for predicting no change", "least_change_taken_as_resolved": "26%"}, "mean bond length": {"bar": "missed, with an error in a change of 2.7% among films, against a bar of 2% and 22% for predicting no change", "least_change_taken_as_resolved": "4%"}, "mean coordination number": {"bar": "missed, with an error in a change of 13% (15% among films), against a bar of 10% and 69% for predicting no change", "least_change_taken_as_resolved": "17%"}}}, "atoms_in_the_cell": {"Al": 20, "B": 16, "O": 60, "Si": 3}, "density_g_per_cm3": 2.484, "youngs_modulus_gpa": 85.714, "mean_coordination": 3.897, "mean_bond_length_angstrom": 1.655, "formation_energy_ev_per_atom": -2.885, "bulk_modulus_gpa": 61.69, "shear_modulus_gpa": 33.788, "failures": [], "structure_from_the_learned_potential": {"cubic_cell_side_angstrom": 10.567, "positions_angstrom": {"Al": [[5.557, 6.661, 1.277], [8.904, 3.807, 2.659], [7.012, 1.875, 1.333], [2.412, 6.053, 8.179], [0.804, 4.1, 4.461], [2.679, 6.525, 3.734], [2.895, 0.628, 2.889], [1.79, 3.702, 2.118], [4.727, 0.372, 5.002], [0.096, 5.225, 10.222], [1.358, 1.145, 8.748], [7.571, 4.94, 0.501], [8.864, 1.638, 7.457], [8.518, 8.975, 8.136], [3.766, 7.58, 6.417], [2.423, 9.166, 8.921], [6.226, 10.07, 2.95], [8.139, 9.792, 5.496], [7.39, 1.731, 4.402], [3.939, 2.127, 7.803]], "B": [[6.385, 7.762, 6.398], [10.376, 6.949, 8.023], [4.187, 4.613, 6.891], [0.662, 6.58, 5.667], [5.498, 7.023, 4.23], [4.245, 10.213, 7.224], [7.491, 0.087, 9.621], [9.724, 6.363, 1.984], [1.934, 9.807, 0.668], [0.309, 9.954, 6.807], [3.082, 7.612, 0.968], [9.182, 8.389, 2.982], [5.245, 2.888, 3.346], [8.189, 4.069, 8.847], [5.787, 3.981, 8.522], [4.878, 3.98, 1.723]], "O": [[5.414, 4.819, 7.517], [7.427, 8.621, 6.771], [7.356, 0.879, 2.732], [3.877, 10.077, 8.508], [2.963, 0.934, 4.695], [2.282, 8.504, 0.131], [0.07, 3.719, 2.845], [4.225, 7.243, 0.381], [9.552, 9.613, 6.797], [0.758, 0.025, 5.695], [3.334, 5.712, 6.698], [3.974, 9.422, 6.118], [9.059, 4.666, 9.775], [4.534, 10.511, 3.162], [6.518, 7.288, 5.104], [6.913, 4.451, 9.306], [9.848, 7.188, 3.088], [5.214, 2.831, 8.854], [5.804, 4.882, 1.104], [5.569, 2.1, 4.409], [2.663, 7.254, 2.175], [1.726, 0.031, 10.134], [0.66, 5.975, 8.682], [7.151, 6.884, 0.407], [4.87, 0.835, 6.823], [2.357, 1.342, 7.231], [3.721, 3.409, 6.619], [5.767, 6.841, 2.952], [2.148, 4.847, 3.492], [2.686, 2.389, 9.348], [1.714, 7.192, 5.053], [5.452, 2.545, 1.928], [3.129, 5.008, 9.301], [8.311, 3.266, 7.819], [5.364, 7.53, 7.188], [6.983, 0.914, 10.488], [8.072, 3.246, 4.009], [0.138, 7.257, 6.76], [1.03, 9.801, 7.963], [8.878, 8.706, 1.624], [10.38, 1.649, 8.268], [2.349, 2.123, 2.338], [7.992, 0.287, 8.376], [1.998, 10.035, 1.955], [0.16, 5.364, 5.416], [6.455, 10.183, 4.741], [3.583, 3.957, 1.058], [8.642, 5.463, 1.981], [6.304, 9.025, 1.553], [9.413, 7.56, 8.714], [0.981, 2.633, 5.311], [1.269, 4.028, 0.309], [2.721, 7.726, 7.959], [4.743, 4.128, 3.198], [8.813, 9.157, 3.999], [8.271, 1.066, 5.817], [7.684, 9.231, 9.851], [8.042, 3.253, 1.172], [4.172, 7.051, 4.661], [10.564, 6.357, 0.945]], "Si": [[1.752, 1.318, 5.716], [7.559, 8.44, 0.751], [2.789, 3.757, 10.202]]}}, "structure_relaxed_by_dft": {"cubic_cell_side_angstrom": 10.551, "positions_angstrom": {"Al": [[5.557, 6.65, 1.266], [8.892, 3.807, 2.646], [7.0, 1.871, 1.337], [2.42, 6.042, 8.174], [0.794, 4.1, 4.446], [2.681, 6.517, 3.728], [2.878, 0.622, 2.892], [1.793, 3.696, 2.111], [4.711, 0.355, 4.999], [0.109, 5.214, 10.201], [1.355, 1.137, 8.739], [7.566, 4.938, 0.495], [8.84, 1.636, 7.441], [8.498, 8.96, 8.136], [3.716, 7.568, 6.375], [2.411, 9.145, 8.912], [6.205, 10.048, 2.948], [8.115, 9.763, 5.496], [7.386, 1.732, 4.395], [3.935, 2.125, 7.785]], "B": [[6.358, 7.741, 6.396], [10.364, 6.949, 8.02], [4.186, 4.607, 6.856], [0.669, 6.589, 5.661], [5.507, 6.99, 4.217], [4.235, 10.186, 7.219], [7.464, 0.095, 9.614], [9.741, 6.361, 1.979], [1.909, 9.798, 0.682], [0.303, 9.937, 6.803], [3.074, 7.593, 0.959], [9.189, 8.379, 2.991], [5.237, 2.891, 3.361], [8.182, 4.071, 8.821], [5.782, 3.996, 8.498], [4.879, 3.974, 1.728]], "O": [[5.416, 4.826, 7.479], [7.397, 8.605, 6.782], [7.337, 0.875, 2.737], [3.866, 10.054, 8.507], [2.958, 0.945, 4.69], [2.277, 8.496, 0.13], [0.073, 3.715, 2.831], [4.216, 7.217, 0.366], [9.528, 9.6, 6.795], [0.758, 0.023, 5.689], [3.312, 5.696, 6.681], [3.938, 9.411, 6.1], [9.058, 4.659, 9.751], [4.514, 10.486, 3.154], [6.518, 7.264, 5.102], [6.907, 4.464, 9.283], [9.864, 7.182, 3.088], [5.204, 2.845, 8.834], [5.804, 4.871, 1.098], [5.565, 2.091, 4.415], [2.662, 7.242, 2.172], [1.702, 0.044, 10.139], [0.673, 5.972, 8.668], [7.151, 6.868, 0.396], [4.864, 0.825, 6.816], [2.353, 1.347, 7.221], [3.739, 3.393, 6.582], [5.778, 6.8, 2.939], [2.145, 4.844, 3.483], [2.693, 2.372, 9.334], [1.745, 7.2, 5.068], [5.45, 2.547, 1.936], [3.142, 4.982, 9.271], [8.292, 3.263, 7.792], [5.314, 7.526, 7.163], [6.936, 0.907, 10.485], [8.056, 3.245, 3.993], [0.125, 7.255, 6.751], [1.03, 9.792, 7.962], [8.873, 8.688, 1.626], [10.362, 1.645, 8.242], [2.343, 2.113, 2.325], [7.973, 0.3, 8.372], [1.964, 10.007, 1.976], [0.164, 5.377, 5.387], [6.427, 10.139, 4.737], [3.579, 3.954, 1.067], [8.652, 5.46, 1.966], [6.292, 8.994, 1.561], [9.406, 7.56, 8.724], [0.967, 2.64, 5.306], [1.278, 4.019, 0.307], [2.7, 7.716, 7.938], [4.738, 4.131, 3.21], [8.81, 9.148, 4.006], [8.248, 1.057, 5.807], [7.678, 9.222, 9.845], [8.03, 3.249, 1.165], [4.175, 7.027, 4.638], [0.029, 6.352, 0.936]], "Si": [[1.742, 1.324, 5.707], [7.555, 8.424, 0.753], [2.8, 3.742, 10.187]]}}, "run_times": ["melt and quench on the learned potential PET-MAD-S 1.6, 6 runs (99 to 101 atoms): 3,081 to 4,462 s each on 4 vCPUs (AMD EPYC, Intel Xeon).", "r²SCAN+rVV10 relaxation in VASP, 6 runs (99 to 101 atoms): 193 to 344 s each on 16 vCPUs (AMD EPYC, Intel Xeon).", "r²SCAN response to a field in VASP, 4 runs (99 to 101 atoms): 423 to 827 s each on 16 vCPUs (AMD EPYC, Intel Xeon).", "r²SCAN+rVV10 force constants in VASP, 4 runs (99 to 101 atoms): 474 to 764 s each on 16 vCPUs (AMD EPYC, Intel Xeon).", "r²SCAN+rVV10 elastic constants in VASP, 5 runs (99 to 101 atoms): 482 to 695 s each on 16 vCPUs (AMD EPYC, Intel Xeon).", "HSE06 levels in VASP, 4 runs (99 to 101 atoms): 77 to 103 s each on 16 vCPUs (AMD EPYC, Intel Xeon).", "r²SCAN optical spectrum in VASP, 4 runs (99 to 101 atoms): 311 to 497 s each on 16 vCPUs (AMD EPYC, Intel Xeon).", "r²SCAN+rVV10 elastic constants in VASP, with no result: 634 s on 16 vCPUs (AMD EPYC)."]}